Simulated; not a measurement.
{"formula": "Li6TeO6", "space_group": "R-3", "property": "elastic stiffness", "method": {"name": "r²SCAN, from the stresses under strains of about 1% with the atoms relaxed, at 0 K", "program": "dft", "known_error": "In our tests of r²SCAN on semiconductors and insulators without moments, the bulk modulus was typically 6% from the measured one (167 crystals), and the shear modulus 4%, mostly too high (57)."}, "notes": ["The constants are the independent ones, in Voigt's notation, with x along a and y in the plane of a and b.", "The first three moduli are a polycrystal's, as Hill's means of Reuss's and Voigt's bounds, and they give the sound speeds and the Debye temperature. The hydrostatic bulk modulus is a single crystal's, in the limit of zero pressure. The minimum conductivity is Cahill's estimate of what vibrations alone would carry in the same solid fully disordered, at high temperature, and isn't the crystal's.", "An elastically stable crystal can still have unstable vibrations.", "The values leave out spin–orbit coupling.", "The remaining notes are on the crystal's structure and ground state.", "The gap in r²SCAN is typically 20 to 30% too narrow, by our tests."], "caution": "Some of these results are doubtful; see the notes after them.", "values": {"bulk_modulus_GPa": 53.0, "shear_modulus_GPa": 44.7, "young_modulus_GPa": 105, "poisson_ratio": 0.17, "elastically_stable": true, "elastic_constants_GPa": {"C11": 134, "C12": 29.6, "C13": 14.6, "C33": 98.8, "C44": 55.9, "C14": 31.5, "C15": -10.4}, "density_g_per_cm3": 3.52, "hydrostatic_bulk_modulus_GPa": 52.0, "bulk_modulus_bounds_GPa": [52.0, 53.9], "shear_modulus_bounds_GPa": [35.9, 53.4], "universal_anisotropy_index": 2.5, "bulk_over_shear_modulus": 1.19, "young_moduli_along_x_y_z_GPa": [92.7, 92.7, 96.2], "linear_compressibilities_along_x_y_z_per_TPa": [5.34, 5.34, 8.54], "longitudinal_sound_speed_km_per_s": 5.65, "transverse_sound_speed_km_per_s": 3.56, "mean_sound_speed_km_per_s": 3.92, "debye_temperature_K": 549, "minimum_lattice_thermal_conductivity_W_per_m_K": 1.6}, "structure": {"cell": {"a": 7.889, "c": 6.96}, "sites": [["Li", "18f", 0.0272, 0.2685, 0.6731], ["Te", "3a", 0, 0, 0], ["O", "18f", 0.0642, 0.225, 0.1592]], "relaxed_in": "r²SCAN", "starting_structure": "a measured one from the Crystallography Open Database"}, "ground_state": {"method": "r²SCAN", "program": "dft", "energy_above_hull_meV_per_atom": 0, "magnetic_order": "none"}, "notes_on_the_results": {"notes": ["The crystal is so anisotropic that its polycrystal's shear modulus, and what follows from that, is only a rough guide.", "The remaining notes are on the crystal's structure and ground state.", "Learned potentials relaxed some other structures of this formula and put them higher, and DFT didn't calculate them, so one may still be lower."]}, "run_times": {"this_property": ["r²SCAN relaxation in a fixed cell for the elastic constants, 5 runs (13 atoms, 160 k-points): from 4 s (2 steps) to 24 s (5 steps) on 16 vCPUs, summing to 65 s."]}}